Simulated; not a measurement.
{"material": "amorphous SiO₂/largely crystalline HfO₂ with an oxide layer of 75% Ge and 25% Pm", "family": "dipole layers between amorphous silica and largely crystalline hafnia", "design": {"dopant": "Ge", "codopant": "Pm", "share": 25}, "added_cations_1e14_per_cm2": {"Ge": 5.44, "Pm": 1.81}, "method": "Learned potentials made this structure. NEP89 quenched the two films, and PET-MAD relaxed them, and then, with every mass set to 25 u, melted the middle of the stack at 5000 K, held it at 3200 K for 4.5 ps, cooled it to 1400 K in 9 ps and then to 100 K, and relaxed it. r²SCAN in our DFT code at 500 eV (PAW, Γ point, dipole correction) then relaxed it for up to 12 steps, towards 0.12 eV/Å. Atoms tagged 0 stayed where the potentials put them, and those tagged 2 moved as one body. The undoped stacks' and crystalline oxides' values were calculated beforehand in our DFT code, with the same PAW files. A threshold shift is the vacuum step of a blank, which is the same stack with a layer of HfO₂, less this stack's. The learned potential is poor for open 4f shells, so it melted La in place of Pm, and only the DFT relaxation tells the two apart. There Pm is trivalent, with its 4f electrons held in the core, so their levels are left out of the gap.", "check_against_measurements": "This method missed its check: for six elements, differences between mean shifts were 0.32 V off, where 0.25 was allowed and predicting no change gives 0.44. That supports a large change's direction, and not its size. The other quantities are unchecked. No measured shift was compared for Ge. No measured shift was compared for Pm.", "limits": "There is no silicon channel, gate metal or fixed charge, and the layer was put at the interface by hand. The potentials have no explicit long-range electrostatics. PET-MAD's energies favour large dipoles more than r²SCAN's do, so it probably exaggerates differences between layers. The slab's free faces can set its gap. The melt's height is fixed by an assumed volume for each oxide, which the added thickness mostly repeats.", "note": "This is one small glass. Its step scatters from glass to glass by 0.6 to 1.2 V, depending on the layer, so only the mean of many is a prediction. A state's shares are as our DFT code divides it among the atoms, and another division would give other shares.", "caution": "Some of these results are doubtful; see the notes after them.", "zero_of_the_shifts": "The blank only adds HfO₂ to HfO₂, which should shift nothing, yet its vacuum step lies 0.26 ± 0.05 V from that of the stack with no layer, for an unknown cause. So the zero of these shifts is unsure by about that much, and those from the blank were mostly more negative than the measured ones. This layer's mean shift is negative from the blank and positive from the stack with no layer, so the calculation doesn't show which way it moves a threshold.", "threshold_shift_of_all_cells_V": {"mean": -0.128, "standard_error": 0.075, "cells": 126, "mean_from_the_stack_with_no_layer": 0.147}, "r2SCAN": {"vacuum_step_hafnia_less_silica_eV": -1.863, "slab_gap_eV": 3.318, "highest_filled_state_shares": {"Si": 0.03, "O": 0.95, "Hf": 0.0, "Ge": 0.0, "Pm": 0.01}, "lowest_empty_state_shares": {"Si": 0.0, "O": 0.53, "Hf": 0.13, "Ge": 0.33, "Pm": 0.01}, "threshold_shift_V": 0.258, "largest_force_left_eV_per_angstrom": 0.118, "dopants": {"Ge": {"effective_coordination_number": 4.39, "oxygen_bond_angstrom": 1.798, "share_of_its_oxygens_on_Si": 0.18, "share_of_its_oxygens_on_Hf": 0.73}, "Pm": {"effective_coordination_number": 5.36, "oxygen_bond_angstrom": 2.386, "share_of_its_oxygens_on_Si": 0.55, "share_of_its_oxygens_on_Hf": 0.36}}, "Si_O_Si_bridges": 41, "oxygens_on_one_Si": 14, "O_O_bonds": 0}, "structure_from_the_learned_potentials": {"cell_angstrom": [10.5, 10.5, 29.0], "elements": "Si Si O O Si O O Si O Si Si Si O O O O Si Si O O O O Si O O O O O Si O Si O O O O O Si O Si O Si O O O O O O O O O Si O Si Si Si Si O Si O O O O O Si Si O O O O O O Si O Hf O Hf O O O O O O O O O Hf O Hf Hf O O O O O O Hf Hf O Hf Hf O O O O O O Hf Hf O Hf Hf Hf O O Hf O Hf O O Hf O Hf O O Hf Hf O Hf O O O O O O Hf O O O O Hf O Hf O O O Ge O Ge O O O O Pm O O O O Ge Ge Pm Ge O O O O O Ge", "tags": "01100001000110100010110101011010010101101011100000010111000111101101010122212111112121121221121211112112222111212221222222221211222111221122111111111111111111111111111", "positions_angstrom": [[4.136, 7.156, 6.29], [7.482, 0.465, 13.358], [7.548, 3.274, 11.202], [8.192, 3.64, 8.608], [0.783, 10.255, 5.942], [3.46, 0.611, 8.974], [5.888, 6.121, 8.509], [4.363, 6.146, 11.578], [10.328, 5.417, 7.887], [1.398, 2.364, 6.436], [1.23, 7.497, 5.861], [1.287, 8.34, 15.356], [8.502, 9.992, 14.183], [1.045, 3.868, 6.012], [2.953, 2.729, 10.293], [9.166, 0.664, 8.807], [3.33, 0.616, 7.367], [4.938, 7.411, 8.906], [5.986, 10.361, 13.669], [4.761, 0.127, 6.828], [5.4, 2.526, 12.514], [0.273, 5.781, 12.402], [5.347, 4.935, 7.487], [2.785, 0.344, 11.685], [4.253, 4.158, 8.396], [9.752, 9.913, 11.41], [7.31, 9.97, 7.043], [1.228, 6.205, 9.852], [9.796, 8.391, 10.962], [4.71, 5.647, 6.171], [8.661, 3.74, 10.142], [0.608, 2.029, 7.817], [0.932, 1.259, 5.307], [1.057, 0.819, 10.066], [3.703, 7.352, 7.849], [4.602, 4.687, 10.886], [5.804, 9.42, 7.112], [5.54, 2.315, 9.948], [9.138, 5.886, 12.16], [8.168, 1.87, 6.662], [10.419, 1.596, 9.22], [9.794, 10.191, 6.538], [1.598, 2.632, 15.653], [7.305, 0.79, 11.747], [2.8, 6.256, 12.032], [0.265, 6.257, 5.418], [1.03, 7.616, 7.491], [5.348, 8.243, 6.043], [2.071, 10.156, 6.96], [5.714, 8.797, 8.615], [7.937, 3.423, 7.035], [9.99, 2.812, 10.183], [8.584, 0.428, 7.286], [2.665, 1.128, 10.286], [4.347, 3.462, 9.873], [1.361, 6.534, 11.442], [6.418, 3.913, 6.858], [10.377, 4.962, 6.325], [2.784, 7.264, 5.433], [4.544, 7.314, 10.453], [0.9, 8.13, 11.471], [8.957, 5.224, 10.677], [4.218, 9.898, 15.576], [0.256, 6.779, 8.656], [6.403, 2.118, 11.349], [8.826, 7.466, 11.876], [2.973, 2.084, 6.737], [9.747, 7.839, 9.409], [0.846, 8.879, 5.091], [8.387, 5.311, 13.458], [8.918, 4.305, 6.08], [3.352, 9.897, 16.908], [3.495, 0.29, 23.845], [10.115, 7.287, 22.381], [5.981, 2.038, 22.081], [8.608, 9.293, 16.144], [5.978, 5.537, 22.088], [4.346, 7.329, 20.256], [2.732, 6.308, 17.967], [4.863, 2.505, 18.022], [2.429, 3.308, 18.504], [2.884, 0.88, 17.415], [0.73, 9.036, 22.089], [6.868, 3.79, 16.007], [0.727, 5.538, 22.095], [8.481, 5.642, 19.763], [7.422, 3.809, 19.839], [2.202, 2.038, 23.473], [3.334, 2.805, 16.513], [8.743, 3.786, 23.85], [8.704, 2.043, 21.886], [1.427, 9.169, 14.001], [9.92, 0.257, 20.124], [3.457, 2.045, 21.889], [7.415, 0.498, 19.8], [10.114, 3.788, 22.378], [3.674, 1.876, 19.647], [5.33, 5.51, 18.375], [0.991, 10.282, 12.43], [8.651, 2.03, 19.686], [5.98, 9.037, 22.086], [1.559, 8.333, 19.219], [9.635, 9.3, 18.068], [3.455, 9.036, 21.893], [3.493, 3.787, 23.848], [8.701, 5.536, 21.893], [2.201, 5.536, 23.478], [3.34, 9.132, 19.856], [3.772, 4.654, 15.865], [8.268, 9.267, 19.605], [2.2, 9.036, 23.476], [0.608, 0.184, 18.375], [8.743, 0.29, 23.84], [8.742, 7.287, 23.851], [7.45, 9.036, 23.474], [10.034, 6.982, 20.066], [10.118, 0.288, 22.373], [6.302, 3.786, 23.899], [3.452, 5.536, 21.891], [7.452, 2.038, 23.47], [3.492, 7.286, 23.846], [4.868, 0.288, 22.375], [6.304, 0.289, 23.899], [1.052, 3.786, 23.905], [3.766, 5.498, 19.692], [7.45, 5.536, 23.476], [9.451, 2.992, 15.588], [6.406, 3.805, 18.075], [1.055, 0.288, 23.899], [1.052, 7.289, 23.909], [6.302, 7.288, 23.902], [7.593, 1.974, 14.087], [9.972, 3.893, 20.198], [2.138, 0.384, 19.742], [4.864, 3.787, 22.374], [8.704, 9.034, 21.891], [1.708, 5.267, 19.893], [7.374, 7.316, 19.684], [0.73, 2.039, 22.086], [4.864, 7.285, 22.375], [4.642, 0.252, 20.256], [6.489, 7.196, 17.56], [7.747, 7.423, 15.95], [4.509, 3.708, 20.29], [10.238, 7.963, 15.694], [1.011, 6.672, 19.0], [4.142, 9.096, 18.044], [7.821, 2.251, 15.909], [6.943, 0.635, 16.181], [7.842, 5.541, 17.792], [7.963, 2.388, 17.773], [4.662, 2.095, 15.203], [5.952, 4.231, 13.778], [5.28, 6.176, 12.863], [0.056, 2.181, 18.519], [1.865, 9.237, 16.635], [10.194, 0.46, 16.313], [5.441, 0.543, 15.137], [0.183, 1.758, 15.194], [9.201, 5.638, 15.697], [3.457, 6.311, 16.329], [7.206, 9.054, 17.785], [0.358, 1.282, 13.539], [4.969, 7.127, 16.254], [2.14, 6.947, 15.345], [0.096, 5.337, 17.989], [0.776, 3.851, 18.926]]}, "structure_after_r2SCAN": {"cell_angstrom": [10.5, 10.5, 29.0], "elements": "Si Si O O Si O O Si O Si Si Si O O O O Si Si O O O O Si O O O O O Si O Si O O O O O Si O Si O Si O O O O O O O O O Si O Si Si Si Si O Si O O O O O Si Si O O O O O O Si O Hf O Hf O O O O O O O O O Hf O Hf Hf O O O O O O Hf Hf O Hf Hf O O O O O O Hf Hf O Hf Hf Hf O O Hf O Hf O O Hf O Hf O O Hf Hf O Hf O O O O O O Hf O O O O Hf O Hf O O O Ge O Ge O O O O Pm O O O O Ge Ge Pm Ge O O O O O Ge", "tags": "01100001000110100010110101011010010101101011100000010111000111101101010122212111112121121221121211112112222111212221222222221211222111221122111111111111111111111111111", "positions_angstrom": [[4.136, 7.156, 6.29], [7.586, 0.489, 13.128], [7.494, 3.353, 11.181], [8.192, 3.64, 8.608], [0.783, 10.255, 5.942], [3.46, 0.611, 8.974], [5.888, 6.121, 8.509], [4.379, 6.144, 11.583], [10.328, 5.417, 7.887], [1.398, 2.364, 6.436], [1.23, 7.497, 5.861], [1.31, 8.385, 15.145], [8.62, 10.036, 13.946], [1.045, 3.868, 6.012], [2.987, 2.748, 10.292], [9.166, 0.664, 8.807], [3.33, 0.616, 7.367], [4.938, 7.411, 8.906], [6.1, 10.367, 13.449], [4.761, 0.127, 6.828], [5.397, 2.428, 12.363], [0.286, 5.839, 12.387], [5.347, 4.935, 7.487], [2.828, 0.363, 11.664], [4.253, 4.158, 8.396], [9.734, 9.951, 11.282], [7.31, 9.97, 7.043], [1.238, 6.208, 9.84], [9.797, 8.42, 10.902], [4.71, 5.647, 6.171], [8.66, 3.763, 10.133], [0.608, 2.029, 7.817], [0.932, 1.259, 5.307], [1.074, 0.866, 10.079], [3.703, 7.352, 7.849], [4.658, 4.68, 10.892], [5.804, 9.42, 7.112], [5.582, 2.336, 9.806], [9.167, 5.933, 12.103], [8.168, 1.87, 6.662], [10.412, 1.604, 9.217], [9.794, 10.191, 6.538], [1.618, 2.921, 15.332], [7.389, 0.808, 11.516], [2.811, 6.262, 12.009], [0.265, 6.257, 5.418], [1.03, 7.616, 7.491], [5.348, 8.243, 6.043], [2.071, 10.156, 6.96], [5.714, 8.797, 8.615], [7.937, 3.423, 7.035], [9.962, 2.804, 10.199], [8.584, 0.428, 7.286], [2.698, 1.153, 10.281], [4.377, 3.47, 9.859], [1.38, 6.575, 11.417], [6.418, 3.913, 6.858], [10.377, 4.962, 6.325], [2.784, 7.264, 5.433], [4.558, 7.309, 10.455], [0.904, 8.164, 11.402], [8.983, 5.25, 10.636], [4.155, 10.057, 15.206], [0.256, 6.779, 8.656], [6.416, 2.093, 11.203], [8.838, 7.505, 11.838], [2.973, 2.084, 6.737], [9.726, 7.83, 9.371], [0.846, 8.879, 5.091], [8.389, 5.333, 13.37], [8.918, 4.305, 6.08], [3.332, 10.06, 16.565], [3.576, 0.462, 23.541], [10.196, 7.459, 22.077], [6.062, 2.21, 21.777], [8.674, 9.374, 15.895], [6.06, 5.709, 21.784], [4.445, 7.503, 19.943], [2.804, 6.505, 17.686], [4.891, 2.607, 17.732], [2.499, 3.456, 18.215], [2.744, 1.027, 16.986], [0.811, 9.208, 21.785], [6.876, 3.878, 15.706], [0.808, 5.71, 21.79], [8.52, 5.776, 19.482], [7.479, 3.942, 19.548], [2.283, 2.21, 23.169], [3.367, 2.946, 16.201], [8.824, 3.958, 23.546], [8.785, 2.215, 21.582], [1.378, 9.296, 13.85], [10.009, 0.424, 19.829], [3.538, 2.217, 21.585], [7.505, 0.634, 19.53], [10.196, 3.96, 22.074], [3.749, 2.054, 19.378], [5.407, 5.648, 18.095], [0.97, 10.385, 12.286], [8.724, 2.179, 19.386], [6.061, 9.209, 21.782], [1.647, 8.466, 18.999], [9.721, 9.463, 17.777], [3.536, 9.208, 21.588], [3.574, 3.959, 23.544], [8.782, 5.709, 21.589], [2.282, 5.708, 23.174], [3.423, 9.304, 19.544], [3.863, 4.797, 15.68], [8.364, 9.417, 19.316], [2.282, 9.208, 23.172], [0.695, 0.368, 18.036], [8.824, 0.462, 23.536], [8.823, 7.46, 23.547], [7.531, 9.208, 23.17], [10.091, 7.116, 19.722], [10.199, 0.46, 22.069], [6.383, 3.958, 23.595], [3.533, 5.709, 21.587], [7.533, 2.21, 23.166], [3.573, 7.459, 23.542], [4.949, 0.46, 22.071], [6.386, 0.462, 23.595], [1.133, 3.958, 23.601], [3.828, 5.674, 19.392], [7.531, 5.708, 23.172], [9.456, 3.168, 15.354], [6.433, 3.921, 17.786], [1.136, 0.461, 23.595], [1.133, 7.462, 23.605], [6.383, 7.46, 23.598], [7.707, 2.013, 13.829], [10.045, 4.061, 19.895], [2.238, 0.557, 19.402], [4.945, 3.959, 22.07], [8.785, 9.206, 21.587], [1.77, 5.42, 19.583], [7.442, 7.451, 19.4], [0.811, 2.211, 21.782], [4.946, 7.457, 22.071], [4.722, 0.433, 19.974], [6.552, 7.335, 17.288], [7.795, 7.525, 15.696], [4.593, 3.889, 19.989], [10.29, 7.952, 15.518], [1.088, 6.826, 18.677], [4.199, 9.402, 17.736], [7.851, 2.347, 15.648], [6.954, 0.74, 15.907], [7.902, 5.634, 17.502], [7.986, 2.504, 17.499], [4.714, 2.21, 14.934], [6.164, 4.193, 13.452], [5.31, 6.15, 12.856], [0.11, 2.358, 18.207], [1.888, 9.274, 16.421], [10.281, 0.643, 16.034], [5.46, 0.644, 14.832], [0.227, 1.978, 14.939], [9.219, 5.728, 15.542], [3.535, 6.461, 16.046], [7.286, 9.19, 17.516], [0.359, 1.45, 13.297], [5.003, 7.351, 16.042], [2.227, 7.049, 15.032], [0.207, 5.476, 17.622], [0.841, 4.013, 18.602]]}, "notes_on_the_results": {"known_limit": "Where our DFT code holds a lanthanide's 4f shell in the core, it uses pslibrary's PAW files with an added f projector. That projector was set by agreement with VASP, so a repeat in VASP isn't wholly independent. "}, "run_times": ["melt and quench of 2 cells with the learned potential PET-MAD, 64 runs (167 atoms): 2,065 to 4,726 s each on 4 vCPUs (AMD EPYC, Intel Xeon).", "r²SCAN relaxation in our DFT code, 127 runs (167 atoms): 105 to 1,175 s each on 16 vCPUs (AMD EPYC, Intel Xeon).", "HSE06 single point in our DFT code, 4 runs (167 atoms): 451 to 855 s each on 16 vCPUs (AMD EPYC)."]}